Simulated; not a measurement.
{"material": "amorphous Ge₁₂Te₈₈", "family": "infrared chalcogenide glasses", "design": {"base": "Te", "second": "Ge", "second_percent": 12, "third": null, "third_percent": 0, "fourth": null, "fourth_percent": 0}, "nominal_atomic_percent": {"Ge": 12.0, "Te": 88.0}, "method": "One cell of this glass, which learned potentials quenched from the melt and DFT then relaxed. One cell's values scatter about the glass's. The melts were cooled under a load, which was chosen to bring six trial glasses near their measured densities. So fast a quench leaves more disorder than a real glass has, and the composition may really crystallise or unmix. The cells were relaxed in r²SCAN+rVV10 at one k-point, without spin, first by VASP and then more tightly by our DFT code, which moved this cell's atoms by up to 1.04 Å. The density, the neighbours, the spectrum and HSE06's levels are our DFT code's, of the cells as it left them. The moduli, the formation energy and any dielectric constant are VASP's, of the cells as VASP had left them. A cell counts as relaxed if no force is over 0.15 eV/Å. A learned potential proposes how the ions follow a strain or a field, and directions in which it slides are pinned. That can leave one cell's modulus a fifth too high. The moduli are Voigt's averages, an upper bound. Neighbours are counted within 0.4 Å of the sum of their covalent radii but not across four-membered rings, and their means are over the atoms. The mean bond length averages each kind of bond's median. The formation energy is from the elements' crystals and molecules, whose runs had their own cutoff and k-meshes, with no correction. The electrons' responses are plain r²SCAN's. The spectrum is our DFT code's, of independent electrons on a 2×2×2 mesh, with the empty bands raised by HSE06's shift. Tauc's line is fitted where α is 100,000 to 400,000 per cm. The index is at 1550 nm, from that spectrum alone. The index leaves out the defects' absorption, below the Tauc gap or under 0.25 eV in r²SCAN. A nearly gapless cell's index can be a fifth from the others'.", "check_against_measurements": {"summary": "Against measurements on chalcogenide films and glasses, this method's mean error, and its root-mean-square error in a change, were: density 3% low and 4% (32 cases, and 1 with no value); Young's modulus 14% low and 20% (32 cases); index 7% high and 11% (18 cases); dielectric constant κ 4% high and 24% (8 cases, and 2 with no value); Tauc gap 22% low and 29% (27 cases). Over amorphous materials of all sorts, they were 1% high and 2% for 50 bond lengths, and 1% high and 13% for 53 coordination numbers. Between like materials the Tauc gap did no better than predicting no change. There were too few cases to judge dielectric constant κ. No formation energy or thermal conductivity was compared. The check didn't have our DFT code's relaxation, spectra and levels, so the errors with those are untested.", "properties": {"density": {"bar": "met", "least_change_taken_as_resolved": "10%"}, "Young's modulus": {"bar": "missed, with an error in a change of 20%, against a bar of 13% and 44% for predicting no change", "least_change_taken_as_resolved": "22%"}, "refractive index": {"bar": "missed, with an error in a change of 11%, against a bar of 3.5% and 22% for predicting no change", "least_change_taken_as_resolved": "13%"}, "mean bond length": {"bar": "missed, with an error in a change of 2.7% among films, against a bar of 2% and 22% for predicting no change", "least_change_taken_as_resolved": "4%"}, "mean coordination number": {"bar": "missed, with an error in a change of 13% (15% among films), against a bar of 10% and 69% for predicting no change", "least_change_taken_as_resolved": "17%"}}, "failed": {"Tauc gap, between like materials": "an error in a change of 29%, against a bar of 9% and 24% for predicting no change"}}, "atoms_in_the_cell": {"Ge": 12, "Te": 88}, "density_g_per_cm3": 5.591, "youngs_modulus_gpa": null, "mean_coordination": 2.4, "mean_bond_length_angstrom": 2.756, "formation_energy_ev_per_atom": 0.098, "refractive_index": null, "tauc_gap_ev": 0.645, "bulk_modulus_gpa": null, "shear_modulus_gpa": null, "hse06_gap_between_levels_at_gamma_ev": null, "failures": ["It gave no response to a field. As VASP had left it, its gap in r²SCAN is under 0.25 eV, which is too narrow for a finite field."], "structure_from_the_learned_potential": {"cubic_cell_side_angstrom": 15.15, "positions_angstrom": {"Ge": [[11.205, 5.319, 6.86], [7.618, 14.091, 9.478], [2.462, 7.95, 9.24], [5.555, 6.027, 0.345], [5.428, 2.236, 1.318], [8.967, 7.124, 9.418], [7.669, 3.145, 4.189], [3.387, 6.39, 12.056], [10.286, 7.954, 12.969], [7.532, 4.127, 7.674], [6.727, 13.474, 1.68], [10.193, 14.909, 12.253]], "Te": [[4.584, 8.449, 10.719], [7.768, 6.203, 1.707], [4.178, 13.971, 1.868], [10.767, 6.761, 0.076], [3.739, 4.495, 9.985], [0.729, 7.152, 11.071], [5.079, 8.256, 4.078], [4.967, 8.569, 0.456], [11.819, 10.137, 12.712], [6.044, 1.992, 7.84], [2.183, 4.235, 14.337], [8.966, 12.783, 11.321], [10.975, 4.699, 4.314], [7.205, 11.563, 3.475], [1.999, 1.815, 6.707], [11.476, 0.065, 9.976], [6.054, 5.269, 13.063], [0.688, 7.77, 1.765], [4.071, 3.356, 5.676], [10.012, 3.643, 8.476], [11.322, 11.194, 8.765], [14.471, 13.102, 11.29], [4.02, 4.501, 1.83], [12.056, 7.52, 3.68], [13.718, 11.531, 7.437], [10.772, 6.18, 11.096], [11.881, 14.489, 5.008], [14.218, 8.959, 14.768], [1.907, 10.438, 8.449], [12.133, 14.039, 13.873], [8.007, 3.383, 1.533], [2.423, 8.803, 14.446], [11.074, 11.907, 4.583], [2.938, 5.897, 7.631], [13.301, 6.441, 14.002], [14.476, 14.172, 1.333], [8.455, 1.13, 13.671], [0.187, 11.593, 4.39], [8.236, 9.524, 10.243], [2.341, 1.223, 9.839], [5.164, 14.108, 12.131], [5.724, 8.282, 6.856], [6.662, 5.746, 9.533], [14.362, 7.958, 7.579], [9.87, 2.149, 5.042], [2.492, 7.23, 4.602], [4.416, 2.883, 13.126], [0.449, 4.157, 12.055], [2.586, 10.53, 12.06], [3.303, 11.065, 6.108], [0.571, 1.347, 0.584], [8.222, 0.19, 2.641], [11.338, 0.104, 1.16], [9.557, 8.726, 4.026], [14.894, 1.474, 13.005], [12.77, 9.353, 10.243], [10.334, 7.751, 7.247], [5.731, 1.36, 4.043], [11.979, 3.002, 13.221], [0.723, 12.267, 13.487], [7.001, 5.339, 5.409], [5.081, 11.675, 13.471], [12.021, 2.759, 0.913], [7.615, 10.275, 6.911], [8.565, 9.822, 1.562], [2.849, 14.185, 6.3], [7.602, 12.684, 14.536], [1.227, 13.821, 9.315], [10.524, 11.673, 0.546], [8.646, 13.776, 7.117], [1.01, 14.241, 4.003], [12.883, 2.405, 10.084], [14.77, 8.191, 4.837], [13.685, 14.333, 7.2], [2.575, 0.314, 12.583], [0.847, 4.082, 3.821], [9.298, 3.649, 12.77], [7.394, 1.431, 10.24], [5.165, 13.129, 9.435], [4.156, 11.264, 2.791], [14.044, 2.134, 3.975], [13.279, 2.236, 6.645], [5.945, 12.571, 6.487], [1.422, 10.838, 1.956], [13.75, 5.212, 7.529], [12.605, 11.184, 2.385], [14.825, 5.085, 1.413], [7.834, 8.729, 12.889]]}}, "structure_relaxed_by_dft": {"cubic_cell_side_angstrom": 15.317, "positions_angstrom": {"Ge": [[11.304, 5.302, 6.77], [7.96, 14.194, 9.586], [2.245, 8.175, 8.933], [5.558, 6.345, 0.25], [5.16, 2.539, 1.253], [9.113, 7.071, 9.504], [7.552, 3.115, 4.064], [2.745, 6.144, 11.776], [10.232, 7.772, 13.033], [7.666, 3.989, 7.685], [6.635, 13.506, 1.507], [10.627, 14.833, 12.217]], "Te": [[4.27, 8.214, 10.769], [7.868, 6.288, 1.481], [4.089, 13.963, 1.607], [10.888, 6.744, 0.031], [3.711, 4.614, 9.728], [0.464, 7.315, 10.649], [5.082, 8.508, 4.211], [4.953, 8.853, 0.398], [11.574, 10.043, 12.852], [6.153, 1.926, 8.158], [2.058, 4.27, 14.942], [9.297, 12.732, 11.306], [10.917, 4.656, 4.225], [7.228, 11.716, 3.398], [1.865, 2.095, 6.859], [12.114, 15.115, 9.916], [5.862, 5.344, 13.151], [0.681, 8.173, 1.892], [4.098, 3.378, 5.84], [10.201, 3.563, 8.357], [11.473, 11.347, 8.55], [14.316, 12.369, 12.344], [4.097, 4.954, 1.925], [12.153, 7.657, 3.491], [14.106, 11.845, 7.853], [10.866, 6.053, 11.178], [12.102, 14.737, 5.382], [14.4, 9.094, 14.943], [2.167, 10.834, 8.723], [12.531, 13.908, 13.961], [7.826, 3.452, 1.384], [2.328, 8.905, 14.581], [11.206, 12.178, 4.815], [3.045, 6.214, 7.271], [13.476, 6.604, 14.207], [14.658, 14.567, 1.587], [8.953, 0.633, 14.015], [0.01, 11.691, 4.697], [8.16, 9.367, 10.371], [2.599, 1.811, 9.622], [5.144, 14.023, 12.126], [5.8, 8.559, 6.948], [6.885, 5.704, 9.498], [14.334, 7.881, 7.805], [9.825, 2.166, 4.792], [2.426, 7.866, 4.803], [4.491, 3.002, 13.779], [0.527, 3.831, 12.572], [2.791, 10.257, 12.059], [3.406, 11.459, 6.295], [0.825, 1.432, 0.782], [7.965, 0.217, 2.4], [11.949, 0.296, 1.628], [9.737, 8.917, 3.984], [14.911, 1.25, 13.107], [12.587, 9.497, 10.335], [10.385, 7.708, 7.315], [5.753, 1.243, 4.17], [12.184, 3.183, 13.731], [1.265, 12.929, 13.753], [7.01, 5.242, 5.436], [5.307, 11.57, 13.41], [12.276, 2.94, 1.192], [7.756, 10.461, 6.863], [8.758, 10.1, 1.543], [2.752, 14.303, 6.58], [7.696, 12.527, 14.655], [1.726, 14.302, 9.255], [10.768, 11.996, 0.583], [8.89, 14.054, 7.11], [0.755, 14.388, 4.331], [13.674, 1.957, 10.495], [14.262, 8.587, 5.1], [14.02, 14.635, 7.478], [2.128, 15.231, 12.398], [0.909, 4.757, 4.031], [9.496, 3.186, 13.139], [7.766, 1.378, 10.365], [5.463, 13.321, 9.44], [4.013, 11.42, 2.902], [14.975, 2.304, 4.175], [13.144, 2.318, 6.303], [6.352, 12.88, 6.42], [1.264, 11.202, 2.203], [13.864, 5.041, 7.391], [12.715, 11.626, 2.561], [15.09, 5.417, 1.576], [7.703, 8.384, 12.932]]}}, "structure_as_vasp_had_left_it": {"cubic_cell_side_angstrom": 15.276, "positions_angstrom": {"Ge": [[11.144, 5.336, 6.69], [7.818, 14.213, 9.704], [2.465, 8.027, 9.248], [5.651, 6.385, 0.305], [5.217, 2.553, 1.088], [9.126, 7.016, 9.504], [7.416, 3.186, 4.075], [3.368, 6.49, 12.047], [10.508, 7.835, 13.076], [7.499, 4.089, 7.705], [6.629, 13.486, 1.711], [10.535, 15.072, 12.344]], "Te": [[4.509, 8.677, 10.782], [7.934, 6.306, 1.576], [4.09, 13.951, 1.872], [11.021, 6.645, 0.072], [3.815, 4.66, 9.98], [0.718, 7.135, 10.998], [5.095, 8.432, 4.263], [5.002, 8.867, 0.518], [12.066, 9.998, 12.752], [6.114, 1.9, 7.993], [2.182, 4.331, 14.391], [9.241, 12.931, 11.484], [10.786, 4.666, 4.149], [7.321, 11.652, 3.537], [1.79, 1.813, 6.842], [11.826, 15.249, 9.969], [6.103, 5.512, 13.123], [0.749, 8.026, 1.87], [3.691, 3.277, 5.587], [10.034, 3.639, 8.324], [11.516, 11.008, 8.837], [14.008, 12.841, 11.812], [4.067, 4.9, 1.763], [12.234, 7.599, 3.438], [13.851, 11.926, 7.649], [10.907, 6.03, 11.227], [11.846, 14.67, 5.112], [14.443, 9.128, 14.767], [1.542, 10.365, 8.487], [12.51, 14.086, 13.936], [7.873, 3.488, 1.41], [2.332, 8.834, 14.663], [11.23, 12.033, 4.614], [3.117, 6.122, 7.526], [13.596, 6.457, 14.24], [14.64, 14.576, 1.539], [8.724, 0.978, 13.872], [0.059, 11.678, 4.516], [8.433, 9.452, 10.371], [2.605, 1.242, 9.956], [5.191, 14.051, 12.232], [5.787, 8.354, 7.04], [6.74, 5.751, 9.613], [14.466, 7.746, 7.674], [9.678, 2.2, 4.819], [2.468, 7.604, 4.83], [4.632, 3.128, 13.436], [0.479, 4.019, 12.168], [2.474, 10.531, 12.164], [3.352, 11.217, 6.546], [0.823, 1.443, 0.683], [7.995, 0.231, 2.524], [11.787, 0.33, 1.447], [9.818, 8.838, 3.86], [14.996, 1.322, 12.946], [13.049, 9.17, 10.228], [10.44, 7.776, 7.335], [5.539, 1.359, 3.998], [12.105, 2.948, 13.3], [0.53, 12.164, 13.805], [6.852, 5.321, 5.444], [4.983, 11.598, 13.548], [12.276, 2.921, 0.836], [7.85, 10.176, 6.937], [8.709, 10.169, 1.471], [2.671, 14.122, 6.622], [7.508, 12.467, 14.773], [1.428, 14.107, 9.155], [10.726, 12.027, 0.439], [8.835, 13.98, 7.278], [0.635, 14.413, 4.262], [13.818, 1.858, 10.272], [14.534, 8.422, 4.961], [13.644, 14.696, 7.314], [2.403, 0.055, 12.535], [0.872, 4.572, 4.114], [9.428, 3.539, 12.909], [7.412, 1.458, 10.412], [5.404, 13.134, 9.544], [4.097, 11.351, 3.043], [14.524, 2.354, 3.925], [12.961, 2.29, 6.254], [6.402, 12.634, 6.618], [1.443, 11.065, 2.164], [13.7, 5.017, 7.304], [12.763, 11.564, 2.357], [15.055, 5.34, 1.51], [8.032, 8.645, 13.023]]}}, "notes_on_the_results": {"why_null": "Values of hse06_gap_between_levels_at_gamma_ev and refractive_index that aren't known to be sound are left out. Values of youngs_modulus_gpa, bulk_modulus_gpa and shear_modulus_gpa that aren't known to be sound are left out."}, "run_times": ["melt and quench on a learned NEP in LAMMPS, and an anneal on PET-MAD-S 1.6, 6 runs (100 atoms): 767 to 1,042 s each on 4 vCPUs (AMD EPYC, Intel Xeon).", "r²SCAN+rVV10 relaxation in our DFT code, 6 runs (100 atoms): 107 to 411 s each on 8 vCPUs (AMD EPYC, Intel Xeon).", "r²SCAN optical spectrum and HSE06 levels in our DFT code, 6 runs (100 atoms): 332 to 898 s each on 16 vCPUs (Intel Xeon)."]}